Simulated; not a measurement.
{"material": "amorphous In₀.₆Sr₀.₄O₁.₃ on 4H-SiC", "family": "amorphous insulators on GaN and silicon carbide", "design": {"channel": "4H-SiC", "host": "In", "guest": "Sr", "share": 0.4, "nitrogen": 0}, "what": "one cell of amorphous In₀.₆Sr₀.₄O₁.₃", "formula": "In30Sr20O65", "method": "Quenched from the melt with the learned potential PET-MAD, which also gave the vibrations, and relaxed with its cell in r²SCAN (our DFT code). The gap with vibrations is from one snapshot, so its difference from the gap at rest is noisy. A gap is at Γ. It passes over one filled level for every 20 anions, and up to as many empty ones that are spread over fewer than ten atoms. The optical permittivity is from r²SCAN in VASP.", "check_against_measurements": {"summary": "Barriers for holes were compared with 18 photoemission values from three groups, mostly of simple oxides on GaN. A change of insulator within one group's values was 0.63 eV off, against 1.03 eV for predicting no change, but among the metal oxides alone it was hardly better than predicting no change. Barriers for electrons failed the same check (1.6 eV off, no better than no change), and oxynitrides, the interface's own dipole and the other properties are unchecked.", "properties": {"barrier for holes": {"bar": "missed, with an error in a change of 0.63 eV, where 0.5 was allowed and predicting no change gives 1.03", "least_change_taken_as_resolved": "0.65 eV"}}, "failed": {"barrier for electrons": "an error in a change of 1.63 eV, against a bar of 0.50 and 1.60 for predicting no change"}}, "known_limit": "Against 12 measured cases on GaN and SiC, ten of this method's conduction edges were within about 0.8 eV, as often high as low. MgO's was about 3 eV too low, and that of an oxide of Al and Ti 1.5 eV too high. So a change in the barrier for electrons between insulators was no better than predicting none.", "caveats": ["By our own rule, a cell is partly crystallised if its cations' strongest Bragg peak is over half a perfect crystal's. Glassy ones have 0.15 to 0.4 of it, and some lie between.", "The hybrid's gaps of these glasses can miss those of real films by about 2 eV either way. Silica's is 9.9 eV against a measured 8.9 (Afanas'ev and Stesmans, 2000), and MgO's barriers on GaN are 2.3 eV for holes and 0.1 for electrons, against a measured 1.2 and 2.8 (Supardan and colleagues, 2019)."], "quench_ps": 14.1, "partly_crystallised": false, "density_g_cm3": 5.556, "optical_permittivity_zz": 3.832, "gap_ev": {"r2scan": 1.822, "hse06": 2.763, "dielectric_dependent_pbe0": 3.578, "dielectric_dependent_pbe0_with_vibrations": 3.556}, "cations": {"In": {"anions_around": 4.967, "median_bond_angstrom": 2.137}, "Sr": {"anions_around": 6.05, "median_bond_angstrom": 2.532}}, "largest_force_left_ev_angstrom": 0.023, "structure_from_learned_potential": {"lattice_angstrom": [[12.311, 0.0, 0.0], [0.0, 12.311, 0.0], [0.0, 0.0, 12.311]], "sites_fractional": [["O", 0.2016, 0.2354, 0.0869], ["O", 0.4298, 0.9483, 0.8746], ["O", 0.6126, 0.6814, 0.866], ["O", 0.1314, 0.8172, 0.7872], ["In", 0.138, 0.6463, 0.5169], ["O", 0.3919, 0.3179, 0.2156], ["O", 0.862, 0.5429, 0.3457], ["In", 0.9368, 0.2222, 0.8231], ["Sr", 0.0545, 0.5275, 0.8079], ["In", 0.6959, 0.5642, 0.4085], ["O", 0.6826, 0.9348, 0.388], ["In", 0.8583, 0.2731, 0.0769], ["In", 0.1224, 0.706, 0.2202], ["Sr", 0.933, 0.8279, 0.7279], ["In", 0.5411, 0.0149, 0.4378], ["O", 0.6031, 0.9647, 0.5972], ["In", 0.0134, 0.4546, 0.3501], ["Sr", 0.7006, 0.7965, 0.2511], ["In", 0.2726, 0.708, 0.7696], ["In", 0.1069, 0.1217, 0.0047], ["O", 0.771, 0.7301, 0.4317], ["O", 0.2024, 0.1064, 0.3138], ["O", 0.1952, 0.4069, 0.9082], ["O", 0.8259, 0.1983, 0.6876], ["In", 0.2706, 0.4414, 0.2836], ["In", 0.768, 0.0592, 0.3072], ["O", 0.0038, 0.7491, 0.5502], ["O", 0.0908, 0.1355, 0.8341], ["O", 0.8236, 0.2038, 0.2249], ["O", 0.2264, 0.5054, 0.1313], ["O", 0.8096, 0.186, 0.9341], ["In", 0.3363, 0.6233, 0.061], ["O", 0.4476, 0.8693, 0.405], ["Sr", 0.4928, 0.2955, 0.3998], ["Sr", 0.0751, 0.3376, 0.5637], ["O", 0.7414, 0.1764, 0.4614], ["Sr", 0.0398, 0.9348, 0.4847], ["In", 0.1074, 0.8335, 0.9543], ["O", 0.6007, 0.1143, 0.2848], ["O", 0.4177, 0.6171, 0.7403], ["O", 0.6115, 0.915, 0.0748], ["O", 0.2639, 0.3152, 0.6426], ["O", 0.933, 0.3117, 0.4253], ["O", 0.189, 0.5934, 0.6733], ["In", 0.7842, 0.304, 0.3529], ["Sr", 0.653, 0.3119, 0.9109], ["O", 0.2582, 0.7197, 0.9446], ["Sr", 0.2735, 0.9283, 0.3075], ["O", 0.1586, 0.3524, 0.3705], ["O", 0.6114, 0.619, 0.2792], ["Sr", 0.3611, 0.3291, 0.9933], ["Sr", 0.2447, 0.1465, 0.5016], ["In", 0.5214, 0.0822, 0.8672], ["Sr", 0.7976, 0.9904, 0.9928], ["O", 0.891, 0.6459, 0.809], ["Sr", 0.6914, 0.3539, 0.6223], ["O", 0.7296, 0.387, 0.0855], ["O", 0.7364, 0.7713, 0.6757], ["O", 0.9339, 0.8611, 0.9219], ["O", 0.4771, 0.7207, 0.1066], ["In", 0.3054, 0.1744, 0.2057], ["In", 0.5492, 0.0625, 0.1362], ["O", 0.0004, 0.2816, 0.9862], ["In", 0.1879, 0.2792, 0.7942], ["O", 0.2808, 0.7444, 0.187], ["O", 0.9906, 0.0714, 0.1118], ["O", 0.9887, 0.5522, 0.0067], ["O", 0.6697, 0.4718, 0.7869], ["O", 0.3572, 0.8394, 0.698], ["O", 0.4317, 0.1301, 0.4738], ["O", 0.9858, 0.3886, 0.1882], ["Sr", 0.549, 0.8367, 0.752], ["O", 0.0202, 0.5196, 0.5195], ["In", 0.7374, 0.6175, 0.7421], ["In", 0.432, 0.2738, 0.7034], ["In", 0.8926, 0.1367, 0.5296], ["Sr", 0.5579, 0.4543, 0.1817], ["O", 0.1262, 0.5881, 0.3365], ["O", 0.3869, 0.0304, 0.1707], ["In", 0.3452, 0.8406, 0.5366], ["Sr", 0.8432, 0.5302, 0.1484], ["O", 0.8466, 0.9775, 0.6024], ["In", 0.5118, 0.5331, 0.8489], ["O", 0.4558, 0.5092, 0.0147], ["In", 0.6135, 0.7499, 0.0172], ["O", 0.5015, 0.3661, 0.5822], ["O", 0.0267, 0.3436, 0.749], ["O", 0.2286, 0.9531, 0.5081], ["In", 0.9783, 0.9353, 0.2089], ["Sr", 0.3607, 0.5076, 0.5823], ["O", 0.5844, 0.1869, 0.7437], ["In", 0.708, 0.0688, 0.6916], ["O", 0.9297, 0.0425, 0.3638], ["O", 0.7575, 0.5414, 0.5703], ["Sr", 0.4265, 0.6852, 0.3176], ["O", 0.0551, 0.1363, 0.5529], ["O", 0.5378, 0.1739, 0.0096], ["Sr", 0.035, 0.1996, 0.2783], ["O", 0.4705, 0.3696, 0.8389], ["In", 0.8923, 0.631, 0.5024], ["O", 0.4028, 0.4934, 0.3678], ["O", 0.0857, 0.8525, 0.306], ["O", 0.8141, 0.9399, 0.1873], ["In", 0.9049, 0.7003, 0.9737], ["In", 0.0955, 0.4136, 0.0514], ["In", 0.7331, 0.863, 0.5338], ["O", 0.0262, 0.7746, 0.0991], ["O", 0.1943, 0.9726, 0.9875], ["O", 0.2961, 0.6895, 0.4785], ["Sr", 0.3671, 0.8817, 0.0416], ["O", 0.3372, 0.1778, 0.8132], ["O", 0.6547, 0.4018, 0.3662], ["O", 0.7671, 0.7012, 0.0735], ["O", 0.6695, 0.9888, 0.8348], ["Sr", 0.2532, 0.9921, 0.7868]]}, "structure_after_r2scan": {"lattice_angstrom": [[12.324, 0.295, 0.24], [0.295, 12.28, -0.205], [0.24, -0.205, 12.332]], "sites_fractional": [["O", 0.2025, 0.236, 0.0816], ["O", 0.4297, 0.9447, 0.873], ["O", 0.6112, 0.6803, 0.8616], ["O", 0.1346, 0.8194, 0.7883], ["In", 0.1306, 0.6486, 0.515], ["O", 0.3941, 0.3106, 0.214], ["O", 0.8439, 0.5036, 0.3333], ["In", 0.9406, 0.2212, 0.8182], ["Sr", 0.0627, 0.5253, 0.8142], ["In", 0.6951, 0.5705, 0.4067], ["O", 0.6884, 0.9449, 0.3944], ["In", 0.8577, 0.2497, 0.0768], ["In", 0.1166, 0.7164, 0.2242], ["Sr", 0.9382, 0.8313, 0.7343], ["In", 0.5373, 0.0101, 0.4556], ["O", 0.6079, 0.9553, 0.6045], ["In", 0.0118, 0.4644, 0.3532], ["Sr", 0.7046, 0.8051, 0.2503], ["In", 0.2726, 0.7043, 0.7649], ["In", 0.1045, 0.1264, 0.0021], ["O", 0.7806, 0.7273, 0.4247], ["O", 0.2103, 0.1163, 0.318], ["O", 0.1978, 0.4004, 0.9077], ["O", 0.8243, 0.203, 0.6917], ["In", 0.2749, 0.4399, 0.2797], ["In", 0.7586, 0.0783, 0.3163], ["O", 0.0007, 0.7603, 0.5526], ["O", 0.0979, 0.133, 0.8299], ["O", 0.8184, 0.2163, 0.234], ["O", 0.2339, 0.4974, 0.1274], ["O", 0.8179, 0.1696, 0.9291], ["In", 0.3338, 0.619, 0.0589], ["O", 0.4481, 0.8722, 0.4061], ["Sr", 0.5027, 0.2832, 0.3956], ["Sr", 0.0745, 0.3482, 0.5661], ["O", 0.7373, 0.1986, 0.4613], ["Sr", 0.0362, 0.9436, 0.4875], ["In", 0.1081, 0.8338, 0.9572], ["O", 0.5855, 0.1103, 0.2899], ["O", 0.4185, 0.6092, 0.7364], ["O", 0.61, 0.9041, 0.0781], ["O", 0.2642, 0.3091, 0.6404], ["O", 0.9355, 0.3134, 0.4356], ["O", 0.1864, 0.5929, 0.6674], ["In", 0.7917, 0.3334, 0.3571], ["Sr", 0.6569, 0.3009, 0.9055], ["O", 0.256, 0.7143, 0.9423], ["Sr", 0.2719, 0.9305, 0.3049], ["O", 0.162, 0.3673, 0.3772], ["O", 0.6157, 0.6281, 0.2764], ["Sr", 0.3659, 0.3279, 0.9877], ["Sr", 0.245, 0.1464, 0.5063], ["In", 0.5118, 0.0823, 0.8621], ["Sr", 0.7839, 0.9828, 0.9892], ["O", 0.8937, 0.6448, 0.8153], ["Sr", 0.685, 0.3544, 0.6187], ["O", 0.731, 0.3754, 0.0774], ["O", 0.7687, 0.7528, 0.6593], ["O", 0.9345, 0.8592, 0.9282], ["O", 0.4718, 0.714, 0.1018], ["In", 0.304, 0.1753, 0.1978], ["In", 0.5462, 0.0572, 0.1373], ["O", 0.9973, 0.2822, 0.9848], ["In", 0.1916, 0.2738, 0.7915], ["O", 0.2759, 0.7429, 0.1858], ["O", 0.989, 0.0886, 0.1174], ["O", 0.9962, 0.5519, 0.01], ["O", 0.676, 0.4661, 0.792], ["O", 0.3595, 0.8319, 0.6933], ["O", 0.4404, 0.1382, 0.5161], ["O", 0.0005, 0.3898, 0.1945], ["Sr", 0.5484, 0.8324, 0.7488], ["O", 0.0062, 0.5308, 0.5216], ["In", 0.7427, 0.6115, 0.7545], ["In", 0.4352, 0.26, 0.6863], ["In", 0.8906, 0.1559, 0.5261], ["Sr", 0.5586, 0.4533, 0.1855], ["O", 0.112, 0.6012, 0.3381], ["O", 0.3846, 0.0254, 0.166], ["In", 0.3395, 0.8366, 0.5339], ["Sr", 0.8423, 0.5156, 0.1372], ["O", 0.8484, 0.982, 0.6016], ["In", 0.5108, 0.5233, 0.842], ["O", 0.4602, 0.5029, 0.0097], ["In", 0.6133, 0.738, 0.0197], ["O", 0.4997, 0.365, 0.5766], ["O", 0.0283, 0.344, 0.7532], ["O", 0.2265, 0.9551, 0.5057], ["In", 0.9701, 0.9508, 0.2099], ["Sr", 0.3608, 0.5056, 0.5733], ["O", 0.586, 0.1791, 0.741], ["In", 0.7146, 0.0656, 0.6963], ["O", 0.9241, 0.0532, 0.3661], ["O", 0.7452, 0.5412, 0.5705], ["Sr", 0.4265, 0.6867, 0.3102], ["O", 0.0525, 0.1441, 0.5536], ["O", 0.5377, 0.166, 0.0098], ["Sr", 0.0371, 0.2059, 0.285], ["O", 0.473, 0.3605, 0.8264], ["In", 0.8761, 0.6463, 0.5386], ["O", 0.4073, 0.4963, 0.3525], ["O", 0.0836, 0.8715, 0.3014], ["O", 0.807, 0.9572, 0.1869], ["In", 0.911, 0.7007, 0.9814], ["In", 0.1, 0.4075, 0.0541], ["In", 0.7447, 0.8664, 0.5308], ["O", 0.0236, 0.7809, 0.1027], ["O", 0.191, 0.9724, 0.9886], ["O", 0.2896, 0.6892, 0.4733], ["Sr", 0.3656, 0.8774, 0.0367], ["O", 0.3456, 0.1705, 0.8083], ["O", 0.6419, 0.4104, 0.3691], ["O", 0.7669, 0.6956, 0.0739], ["O", 0.6675, 0.9822, 0.8328], ["Sr", 0.2562, 0.9886, 0.7873]]}, "run_times": ["r²SCAN and HSE06 on the channel's crystal in our DFT code (8 atoms): 8 s on 16 vCPUs (Intel Xeon).", "melt, quench and vibrations of the glass with PET-MAD, 6 runs (115 atoms): 1,625 to 1,977 s each on 4 vCPUs (AMD EPYC).", "r²SCAN relaxation of the glass in our DFT code, 6 runs (115 atoms): 126 to 589 s each on 16 vCPUs (AMD EPYC, Intel Xeon).", "levels of the glass in our DFT code, once with HSE06 and twice with dielectric-dependent PBE0, 6 runs (115 atoms): 417 to 945 s each on 16 vCPUs (AMD EPYC, Intel Xeon).", "melt and quench of the insulator on the channel with PET-MAD, 10 runs (279 atoms): 686 to 2,121 s each on 16 vCPUs (AMD EPYC, Intel Xeon).", "r²SCAN relaxation of the stack in our DFT code, 10 runs (375 atoms): 312 to 957 s each on 16 vCPUs (AMD EPYC, Intel Xeon)."]}